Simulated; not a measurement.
{"formula": "TlNp2F8", "space_group": "C2/m", "property": "electric field gradients and quadrupole couplings", "method": {"name": "r²SCAN+U (U = 1 eV on Np)", "program": "dft", "known_error": "In our tests on 74 crystals, none a known magnet or with a U, 83 quadrupole couplings lay typically 10% from the measured ones, but small ones can be far off, and in four salts with nearly degenerate d orbitals Fe's Mössbauer splittings were mostly 1.6 to 3 times too large."}, "notes": ["The gradients are for atoms at rest. Vzz is the tensor's principal value of largest size. A site's number counts its element's sites in the structure's order.", "Spin–orbit coupling is left out, which can move the gradients at and beside Tl and Np. In our tests it moved some heavy elements' by next to nothing, and Bi's in Bi₂Se₃ by over half.", "We haven't compared a gradient at Tl with measurement, so the known error doesn't cover it.", "The remaining notes are on the crystal's structure and ground state.", "The ground state's moments on neptunium are the spins alone, without the orbital moments that spin–orbit coupling brings. The real moments on neptunium, and their order, may be quite different, or they may vanish.", "r²SCAN+U can choose the wrong magnetic order, or give one to a crystal that really has none."], "caution": "Some of these results are doubtful; see the notes after them.", "values": {"sites": {"Tl": {"Vzz_1e21_V_per_m2": 2.15, "asymmetry": 0.58}, "Np": {"Vzz_1e21_V_per_m2": null}, "F1": {"Vzz_1e21_V_per_m2": 4.72, "asymmetry": 0.3, "Vzz_axis": "along c"}, "F2": {"Vzz_1e21_V_per_m2": 3.59, "asymmetry": 0.79, "Vzz_axis": "along b"}, "F3": {"Vzz_1e21_V_per_m2": 3.21, "asymmetry": 0.67}}}, "structure": {"cell": {"a": 7.199, "b": 11.028, "c": 4.465, "beta": 99.32}, "sites": [["Tl", "2a", 0, 0, 0], ["Np", "4h", 0, 0.3235, 0.5], ["F", "4g", 0, 0.2643, 0], ["F", "4i", 0.4, 0, 0.2345], ["F", "8j", 0.1912, 0.1465, 0.5722]], "relaxed_in": "r²SCAN+U (U = 1 eV on Np)", "starting_structure": "a calculated one from the Alexandria database"}, "ground_state": {"method": "r²SCAN+U", "program": "dft", "energy_above_hull_meV_per_atom": 30, "magnetic_order": "antiferromagnetic", "kind_of_order_is_decided_in_this_method": false}, "notes_on_the_results": {"notes": ["In 10²¹ V/m², Vzz comes out as +20.8 (asymmetry 0.29) at Np. That isn't given as a value, since the f shell may be partly filled, and this calculation can't be relied on for which of its orbitals are filled.", "By Löwdin's projections, F1's p orbital along the axis of Vzz holds 1.80 electrons, and the two across it 1.88 each on average; F2's p orbital along the axis of Vzz holds 1.81 electrons, and the two across it 1.87 each on average; F3's p orbital along the axis of Vzz holds 1.82 electrons, and the two across it 1.87 each on average. These counts move charge from anions to cations, so they compare only between sites with like neighbours, and to about 0.03 electron. In our tests an imbalance of under 0.2 electron followed the gradient poorly.", "At Tl, a coarser mesh of k-points may change the gradient by up to a quarter, or by 0.04 × 10²¹ V/m² where it is small.", "The gradients are those of the magnetic state, whose order, uneven filling of the orbitals or slight distortion can give a site a gradient or an asymmetry that the structure's symmetry forbids. Where it makes a site's atoms differ, the largest is given. Vzz runs from +3.08 to +3.21 at F3.", "The remaining notes are on the crystal's structure and ground state.", "The magnetic order is undecided, since the lowest states are too close to rank with confidence.", "An order of the f orbitals strains the crystal by up to 0.9% and shifts atoms by up to 0.07 Å, which is averaged out in the structure that is given.", "The electrons with a U may settle in several states, and this is the lowest that a search found in this cell.", "The ground state's Fermi level lies less than 0.1 eV above a gap of about 1.0 eV, with 2 electrons between them for every 22 atoms, and about 0.1 eV below a gap of about 1.6 eV, with 2 holes between them for every 22 atoms.", "The crystal comes out as a metal with its U, which suits insulators: a U favours moments, and an order of charges or orbitals that would open a gap can be missed."]}, "run_times": {"this_property": ["r²SCAN+U single point with electric field gradients, 2 runs (22 atoms, spin-polarised): 3.6 min (264 k-points) and 7.9 min (560 k-points) on 16 vCPUs (Intel Xeon).", "r²SCAN+U single point (22 atoms, 312 k-points, spin-polarised): 3.6 min on 16 vCPUs (Intel Xeon).", "Together these used 4.0 vCPU-hours."]}}